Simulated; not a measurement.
{"formula": "AgSb5O13", "space_group": "Cmcm", "property": "band gap under pressure", "method": {"name": "r²SCAN, from cells of slightly less and more volume with the shape and atoms relaxed, at 0 K", "program": "dft", "known_error": "In our tests of r²SCAN on nine mostly stiff crystals without moments, the gap's dE/d ln V was on average 1.0 eV from the measured one and its dE/dP 7 meV per GPa, though a soft crystal's error per GPa can be many times that."}, "notes": ["The slopes leave out spin–orbit coupling, which can change them.", "The remaining notes are on the crystal's structure and ground state.", "r²SCAN puts Cu's and Ag's filled d levels too high, so such a compound's gap is typically 0.8 to 1.5 eV too narrow, and can close.", "With spin–orbit coupling a gap in r²SCAN is usually too narrow, so it needn't be nearer the real one than the gap without."], "caution": "Some of these results are doubtful; see the notes after them.", "structure": {"cell": {"a": 6.605, "b": 8.915, "c": 16.584}, "sites": [["Ag", "4c", 0, 0.1311, 0.25], ["Sb", "4a", 0, 0, 0], ["Sb", "8f", 0, 0.232, 0.6395], ["Sb", "8f", 0, 0.3853, 0.0794], ["O", "4c", 0, 0.8266, 0.25], ["O", "8e", 0.3105, 0, 0], ["O", "8f", 0, 0.0138, 0.6148], ["O", "8f", 0, 0.2261, 0.5103], ["O", "8f", 0, 0.4466, 0.6526], ["O", "16h", 0.2023, 0.27, 0.1352]], "relaxed_in": "r²SCAN", "starting_structure": "a guess, made by putting other elements into another crystal's structure, and relaxing or resizing it with learned potentials"}, "values": {"gap_slope_with_pressure_meV_per_GPa": 6.9, "gap_slope_with_log_volume_eV": -0.93, "least_direct_gap_slope_with_log_volume_eV": -1.01, "hydrostatic_bulk_modulus_GPa": 134}, "ground_state": {"method": "r²SCAN", "program": "dft", "energy_above_hull_meV_per_atom": 0, "band_gap_eV": 0.97, "band_gap_with_spin_orbit_eV": 0.87, "magnetic_order": "none"}, "notes_on_the_results": {"notes": ["With 2% less and more volume (steps of 0.02 in ln V), and the shape and atoms relaxed, the pressure changes by +2.79 and −2.55 GPa, which is a bulk modulus of 134 GPa. Each 1% of volume changes a by 0.29%, b by 0.31% and c by 0.40%.", "The r²SCAN gap changes by +18 meV when squeezed and by −19 meV when stretched, so dE/d ln V is −0.93 eV and dE/dP is 6.9 meV per GPa.", "The least direct gap changes by +20 meV when squeezed and by −21 meV when stretched, so its dE/d ln V is −1.01 eV and its dE/dP is 7.6 meV per GPa.", "A slope of under 1 eV in the volume is within the method's error, so even its sign is unsure.", "The remaining notes are on the crystal's structure and ground state.", "The ground state's band edges weren't searched for again with spin–orbit coupling, so its gap with that may be too wide."]}, "run_times": {"this_property": ["r²SCAN relaxation in a fixed cell, 6 runs (38 atoms, 96 k-points): from 29 s (1 step) to 89 s (5 steps) on 16 vCPUs, summing to 5.6 min.", "r²SCAN single point with band energies, 3 runs (38 atoms, 48 k-points, bands at 41 k-points): 25 to 42 s each on 16 vCPUs (Intel Xeon), summing to 99 s.", "Together these used 1.9 vCPU-hours."]}}